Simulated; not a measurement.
{"formula": "SrTe", "space_group": "Fm-3m", "property": "Seebeck coefficient against doping and temperature", "of": {"carriers": "holes"}, "method": {"name": "Boltzmann equation at a constant relaxation time, on HSE06's bands with spin–orbit coupling, as our own script fitted them to its levels and r²SCAN's", "program": "The DFT code and BoltzTraP2 26.3.1"}, "notes": ["BoltzTraP2 interpolated the bands from 98 k-points that symmetry leaves distinct, and misses further points near the edges by about 1 meV.", "Each mass is that of one parabolic band with as many holes and the same conductivity or Seebeck coefficient.", "While one sign of carrier conducts, the coefficient depends on how the relaxation time changes with energy, and not on its length. The second set of values has scattering in proportion to the density of states, which in doped crystals missed measurements by more, nearly always falling short, and sometimes had the wrong sign.", "The highest power factor is sought among the dopings of 10¹⁷ to 10²¹ per cm³ that give the coefficient the carriers' own sign, and leave the Fermi level within 0.5 eV of the gap.", "Doping only moves the Fermi level in the static crystal's bands, which is crude at 10²¹ per cm³. Phonon drag and polarons are left out, and whether the crystal can be so doped or so heated isn't calculated.", "The remaining notes are on the crystal's structure and ground state.", "The gap in r²SCAN+rVV10 is typically 20 to 30% too narrow, by our tests.", "With spin–orbit coupling a gap in r²SCAN+rVV10 is usually too narrow, so it needn't be nearer the real one than the gap without."], "caution": "Some of these results are doubtful; see the notes after them.", "values": {"net_doping_per_cm3": [1e+18, 1e+19, 1e+20, 1e+21], "seebeck_coefficient_microvolt_per_K": {"300 K": [457, 263, 99, 27], "600 K": [549, 352, 168, 54], "900 K": [606, 408, 219, 81]}, "seebeck_coefficient_with_scattering_by_density_of_states_microvolt_per_K": {"300 K": [404, 214, 63, 5], "600 K": [493, 297, 118, 13], "900 K": [544, 347, 159, 24]}, "conductivity_over_relaxation_time_1e18_per_ohm_m_s": {"300 K": [0.055, 0.55, 5.2, 36], "600 K": [0.051, 0.51, 4.8, 36], "900 K": [0.047, 0.47, 4.5, 34]}, "fermi_level_below_the_valence_band_top_eV": {"300 K": [-0.07, -0.01, 0.09, 0.39], "600 K": [-0.2, -0.08, 0.07, 0.38], "900 K": [-0.35, -0.17, 0.03, 0.36]}, "conductivity_mass_in_electron_masses": {"300 K": [0.51, 0.51, 0.55, 0.77], "600 K": [0.55, 0.55, 0.58, 0.79], "900 K": [0.6, 0.6, 0.63, 0.82]}, "seebeck_mass_in_electron_masses": {"300 K": [0.75, 0.75, 0.76, 0.9], "600 K": [0.77, 0.77, 0.78, 0.91], "900 K": [0.8, 0.8, 0.81, 0.94]}, "highest_power_factor_over_relaxation_time_1e10_W_per_m_K2_s": {"300 K": 5.3, "600 K": 14, "900 K": 25}, "doping_at_that_power_factor_per_cm3": {"300 K": 5e+19, "600 K": 2e+20, "900 K": 3e+20}, "seebeck_coefficient_at_that_power_factor_microvolt_per_K": {"300 K": 138, "600 K": 140, "900 K": 136}, "gap_of_these_bands_eV": 2.15}, "structure": {"cell": {"a": 6.666}, "sites": [["Sr", "4a", 0, 0, 0], ["Te", "4b", 0.5, 0.5, 0.5]], "relaxed_in": "r²SCAN+rVV10", "starting_structure": "a calculated one from the Materials Project"}, "ground_state": {"method": "r²SCAN+rVV10", "program": "dft", "energy_above_hull_meV_per_atom": 0, "magnetic_order": "none"}, "notes_on_the_results": {"notes": ["The bands are r²SCAN's, corrected by a fit to HSE06's own levels at 56 k-points. Near the edges the fit misses a point that is left out of it by about 1 meV, on average.", "The bands have a gap of 2.15 eV, against a gap of 1.85 eV in r²SCAN with spin–orbit coupling.", "Within 0.3 eV of their top, the valence bands have maxima at Γ (one valley, shared by 2 bands)."], "on_the_method": {"known_error": "In our only tests with gaps over 1 eV in r²SCAN, on three oxides and TiCoSb, whose gaps reach 2.2 eV, it fell short of all 14 measured coefficients, typically by a third."}}, "run_times": {"this_property": ["r²SCAN single point, 2 runs (2 atoms): 5 s (8×8×8 k-mesh) and 6 s (5×5×5 k-mesh) on 4 vCPUs (AMD EPYC).", "r²SCAN single point with band energies, 3 runs (2 atoms, 5×5×5 k-mesh): from 4 s (bands at 6 k-points) to 6 s (bands at 12 k-points) on 4 vCPUs (AMD EPYC), summing to 16 s.", "r²SCAN+SOC single point with band energies, 5 runs (2 atoms, 5×5×5 k-mesh): from 5 s (bands at 5 k-points) to 10 s (bands at 60 k-points) on 4 vCPUs (AMD EPYC), summing to 37 s.", "Gaussian-process model of a hybrid's correction to the bands, 3 runs: 1 to 2 s each on 4 vCPUs (AMD EPYC), summing to 4 s.", "HSE06+SOC single point with band energies, 2 runs (2 atoms, 4×4×4 k-mesh, light settings): 20 s (bands at 20 k-points) and 23 s (bands at 28 k-points) on 16 vCPUs (AMD EPYC).", "BoltzTraP2, band interpolation and Boltzmann transport (2 atoms, 4 bands, 98 irreducible k-points): 6 s on 4 vCPUs (AMD EPYC).", "BoltzTraP2, band interpolation and search for valleys (2 atoms, 4 bands, 98 irreducible k-points): 3 s on 4 vCPUs (AMD EPYC).", "Together these used 17 vCPU-minutes."]}}